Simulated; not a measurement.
{"formula": "NbMnGa2", "space_group": "P4/mmm", "property": "relaxed structure and formation energy", "method": {"name": "r²SCAN", "program": "dft", "known_error": "On magnetic metals in our tests, it missed measured formation enthalpies by 0.08 eV per atom and volumes by 2% on average. Its competing phases and elements may have used any of our builds. Put on one zero, their energies agreed within 0.13 meV per atom in nine of ten, but about one magnetic run in fifty ended in another state."}, "notes": ["A learned potential took the relaxation's first steps, and DFT finished it. No distortion of lower symmetry was looked for, except any that an order of spins or orbitals brings, so the crystal may be unstable against one.", "The hull is built from a list of measured and predicted phases of these elements, in the same method. Most of those were relaxed by a learned potential and then loosely by DFT, which in a few left the potential's cell as it was.", "In our tests the cohesive energies of 22 transition metals missed by 0.4 eV per atom on average, and a compound carries its elements' errors in proportion.", "The states at the Fermi level are averaged over about 0.1 eV.", "The formation energy is relative to bcc Nb, antiferromagnetic δ-Mn (lower in r²SCAN than its usual form) and α-Ga.", "Our list of phases has no other structure of this formula, so none was compared.", "r²SCAN can give a metal moments that are too large, or that the real one lacks, and can choose the wrong order."], "structure": {"cell": {"a": 3.971, "c": 3.898}, "sites": [["Nb", "1a", 0, 0, 0], ["Mn", "1c", 0.5, 0.5, 0], ["Ga", "2e", 0, 0.5, 0.5]], "relaxed_in": "r²SCAN", "before_relaxation": {"source": "a calculated one from the Alexandria database", "space_group": "P4/mmm", "cell": {"a": 3.978, "c": 3.9}, "sites": [["Nb", "1a", 0, 0, 0], ["Mn", "1c", 0.5, 0.5, 0], ["Ga", "2e", 0, 0.5, 0.5]]}}, "values": {"formation_energy_eV_per_atom": -0.318, "energy_above_hull_meV_per_atom": 11, "cohesive_energy_eV_per_atom": 4.15, "band_gap_eV": 0.0, "states_at_fermi_level_per_eV_per_atom": 0.29, "unenhanced_sommerfeld_coefficient_mJ_per_K2_per_mol_of_atoms": 0.68, "density_g_per_cm3": 7.76, "volume_Å3_per_atom": 15.36, "magnetic_order": "antiferromagnetic", "kind_of_order_is_decided_in_this_method": true, "net_moment_μB_per_formula_unit": 0.0, "dimensions_of_bonding": 3, "is_polar": false, "nearest_neighbours_Å": {"Mn–Ga": 2.78, "Nb–Ga": 2.78}, "neighbours": {"Nb": "8 Ga at 2.78 Å and 4 Mn at 2.81 Å [cuboctahedron]", "Mn": "8 Ga at 2.78 Å and 4 Nb at 2.81 Å [cuboctahedron]", "Ga": "4 Nb at 2.78 Å, 4 Mn at 2.78 Å and 4 Ga at 2.81 Å [cuboctahedron]"}, "shortest_distances_of_other_pairs_Å": {"Nb–Nb": 3.9, "Mn–Mn": 3.9}, "lowest_mixture_of_other_formulas": [{"formula": "MnGa", "space_group": "P4/mmm", "share_of_atoms": 0.5, "formation_energy_eV_per_atom": -0.236, "structure_is_from": "the Materials Project"}, {"formula": "Nb3Ga2", "space_group": "P4/mbm", "share_of_atoms": 0.312, "formation_energy_eV_per_atom": -0.449, "structure_is_from": "the Materials Project"}, {"formula": "NbGa2", "space_group": "Pnma", "share_of_atoms": 0.188, "formation_energy_eV_per_atom": -0.378, "structure_is_by_analogy": true}], "energy_above_that_mixture_meV_per_atom": 11}, "notes_on_the_results": {"notes": ["Its electrons could fill whole bands, but these overlap the next by at least 1.56 eV."]}, "run_times": {"relaxation_and_ground_state": ["The learned potential PET-OMat, first guess at the structure, which DFT may not use (4 atoms): 9 s on 4 vCPUs (AMD EPYC).", "r²SCAN single point, 10 runs (spin-polarised): from 6 s (4 atoms, 128 k-points) to 19 s (8 atoms, 384 k-points, light settings) on 4 vCPUs (AMD EPYC), summing to 1.8 min.", "r²SCAN single point (8 atoms, 12×12×12 k-mesh, spin-polarised): 11 s on 16 vCPUs (AMD EPYC).", "r²SCAN relaxation (4 atoms, 588 k-points, spin-polarised, 2 steps): 11 s on 4 vCPUs (AMD EPYC).", "r²SCAN relaxation, 5 runs (spin-polarised): from 6 s (8 atoms, 294 k-points, 5 steps) to 19 s (8 atoms, 12×12×12 k-mesh, 4 steps) on 16 vCPUs (AMD EPYC), summing to 68 s.", "r²SCAN single point with band energies (8 atoms, 12×12×12 k-mesh, bands at 163 k-points, spin-polarised): 18 s on 16 vCPUs (AMD EPYC).", "Together these used 34 vCPU-minutes."]}}